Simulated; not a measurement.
{"formula": "SrCO3", "space_group": "Pnma", "property": "point defect", "of": {"defect": "F on O's site", "site": ["O", "4c", 0.0963, 0.25, 0.5894]}, "method": {"name": "DD-RSH-CAM supercell at one k-point, with the atoms held where r²SCAN left them after a search in PBEsol, and corrected for its size", "program": "VASP 6.6.1, with our DFT code for the band gap and the permittivities, and pydefect 0.10.1 for the correction", "known_error": "Seventeen donors' levels were 0.19 eV from measured ones on average, but the six deeper than 0.1 eV were 0.4 off and the worst 1.7."}, "notes": ["The study in r²SCAN has these doubts. A charge more negative than −1 would be unusual for this defect, and isn't counted. Its last electrons may be trapped on the host's atoms beside it. Whether a charge more negative than −1 is stable isn't known, since that turns on an energy that this method can't give. The hybrid ran only on its structures, so a level beside a charge of −2 isn't settled here either.", "Only the nearest neighbours are listed, so longer bonds may be left out.", "In our tests on nine oxides of Zn, Cd or main-group metals, DD-RSH-CAM's gap was always wider than the measured one, by 0.7 eV on average. So this gap may be too wide, and levels may lie nearer one edge or both than is given.", "The remaining notes are on the crystal's structure and ground state.", "The gap in r²SCAN is typically 20 to 30% too narrow, by our tests."], "caution": "Some of these results are doubtful; see the notes after them.", "values": {"host_band_gap_eV": 9.42, "stable_charges": [1, -1], "further_charges_may_be_stable": true, "transition_levels": [{"charges": "+1/-1", "above_valence_band_eV": 5.45, "below_conduction_band_eV": 3.97}]}, "structure": {"cell": {"a": 5.987, "b": 5.114, "c": 8.434}, "sites": [["Sr", "4c", 0.2434, 0.25, 0.0837], ["C", "4c", 0.087, 0.25, 0.7416], ["O", "4c", 0.0963, 0.25, 0.5894], ["O", "8d", 0.0876, 0.0321, 0.8183]], "relaxed_in": "r²SCAN", "starting_structure": "a measured one from the Crystallography Open Database"}, "ground_state": {"method": "r²SCAN", "program": "our DFT code", "energy_above_hull_meV_per_atom": 0, "magnetic_order": "none"}, "notes_on_the_results": {"notes": ["Charges from +1 to −3 were calculated, in a supercell of 80 atoms whose images lie 10.3 Å apart. There, at one mean-value k-point, away from Γ, VASP relaxed 19 defect structures with PBEsol, and then, with r²SCAN, the best at each charge that the defect held. A relaxation stops, often at its first step in the second functional, once it is predicted to gain under 4 meV more in the first or 8 meV in the second, and that gain is counted. One that runs out of steps may have up to 50 meV left. The size correction (after Kumagai and Oba) uses a static permittivity of 6.3 to 7.9 by axis. Of two sites it is on the one that is lowest at a charge of +1, by 0.00 eV in PBEsol. Its other charges were started only there, and on another site its levels may differ.", "VASP then ran DD-RSH-CAM on five of the defect's structures and on the perfect cell, with the atoms held. Those are the states that were stable in r²SCAN or might become so, and the hybrid hasn't tested any other charge. The valence-band top is the perfect cell's highest level, moved by r²SCAN's step from its k-point to the true top, and the gap of 9.4 eV is DD-RSH-CAM's by our DFT code. DD-RSH-CAM's share of exact exchange falls from 100% at short range to 38% at long range, which is the inverse of the crystal's electronic permittivity, and is half way between at 0.3 Å.", "As the Fermi level rises through the gap, the defect's charge seems to go from +1 to −1, then −2, then −3. (+1/−1) lies 5.45 eV above the valence-band top and 3.97 eV below the conduction-band bottom. It takes more than one electron at once (negative U), and there the charge 0 lies 0.15 eV higher. (−1/−2) isn't settled, and came out 8.32 eV above the valence-band top and 1.10 eV below the conduction-band bottom. (−2/−3) isn't settled, and came out 8.92 eV above the valence-band top and 0.50 eV below the conduction-band bottom.", "Counting from the valence-band top, the study from r²SCAN's energies, in HSE06's gap of 6.4 eV, has (+1/0) at 3.37 eV; (0/−1) at 3.38 eV; (−1/−2) at 6.14 eV. That puts (+1/0) 3.07 eV, (0/−1) 3.06 eV and (−1/−2) 0.31 eV below HSE06's conduction-band bottom. Not all of that study's levels are settled.", "At a charge of +1, it has 1 C at 1.45 Å, where O had 1 C at 1.29 Å. At a charge of −1, it has 3 Sr at 2.37 to 2.67 Å, 1 C at 2.40 Å and 2 O at 2.82 Å, where O had 1 C at 1.29 Å, 2 O at 2.23 Å and 2 Sr at 2.73 Å, and lies 0.6 Å off the site, and one C atom has moved 0.9 Å away from the defect's site. At a charge of −2, with one unpaired electron and 62% of the atoms' spin on one C, it has 3 Sr at 2.31 to 2.65 Å, 1 C at 2.65 Å and 2 O at 2.78 Å, where O had 1 C at 1.29 Å and 2 Sr at 2.73 Å, and lies 1.0 Å off the site, and one C atom has moved 0.9 Å off its site. At a charge of −3, it has 3 Sr at 2.30 to 2.62 Å and 3 O at 2.59 to 2.69 Å, where O had 1 C at 1.29 Å and 1 Sr at 2.73 Å (of which 1 C is now 3.11 Å away), and lies 1.7 Å off the site, and 2 C atoms have moved 0.6 to 0.8 Å off their sites.", "At a charge of +1, DD-RSH-CAM leaves a force of 1.7 eV/Å, net of any in the perfect cell, on an atom, so that state might gain up to some tenths of an eV by relaxing."]}, "run_times": {"this_property": ["Our DFT code, r²SCAN DFPT permittivity and Born charges with their ground state (20 atoms, 36 k-points, further k-points of its own for the field's response): 14 s on 16 vCPUs (AMD EPYC).", "Our DFT code, RPA@r²SCAN dielectric matrix at one q-point with its ground state (20 atoms, 2 k-points, 1,077 empty bands, 150 eV screening cutoff): 27 s on 16 vCPUs (Intel Xeon).", "Our DFT code, DD-RSH-CAM single point (20 atoms, 24 k-points): 53 s on 16 vCPUs (Intel Xeon).", "Our DFT code, DD-RSH-CAM's screened stand-in single point with band energies (20 atoms, 24 k-points, bands at 1 k-point): 27 s on 16 vCPUs (AMD EPYC).", "Our DFT code, r²SCAN single point (20 atoms, 36 k-points): 4 s on 4 vCPUs (AMD EPYC).", "Our DFT code, HSE06 single point with band energies (20 atoms, 24 k-points, bands at 1 k-point): 35 s on 16 vCPUs (Intel Xeon).", "Our DFT code, r²SCAN single point with band energies (20 atoms, 90 k-points, bands at 4 k-points): 10 s on 4 vCPUs (AMD EPYC).", "Our DFT code, r²SCAN DFPT Γ-point phonons, permittivity and Born charges with their ground state (20 atoms, 36 k-points, further k-points of its own for the field's response): 32 s on 16 vCPUs (AMD EPYC).", "pydefect, finite-size charge corrections, 24 runs: 2 to 3 s each on 4 vCPUs, summing to 54 s.", "Its runs, timed or not, include those on the perfect crystal, and the semilocal search for the defect's structures."]}}